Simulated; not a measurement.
{"formula": "K2Ti2Se5", "space_group": "C2/c", "property": "electric field gradients and quadrupole couplings", "method": {"name": "r²SCAN+rVV10", "program": "dft", "known_error": "In our tests on 74 crystals, 83 quadrupole couplings of various elements lay typically 10% from the measured ones, and within 25% four times in five, though small ones can be far off."}, "notes": ["The gradients are for atoms at rest. Vzz is the tensor's principal value of largest size. A coupling is the size of eQVzz/h, for the isotope's tabulated quadrupole moment Q (Stone, IAEA, INDC(NDS)-0833, 2021). A site's number counts its element's sites in the structure's order.", "The remaining notes are on the crystal's structure and ground state.", "The gap in r²SCAN+rVV10 is typically 20 to 30% too narrow, by our tests."], "caution": "Some of these results are doubtful; see the notes after them.", "values": {"sites": {"K": {"Vzz_1e21_V_per_m2": 1.08, "asymmetry": 0.65, "isotope": "39K", "quadrupole_coupling_size_MHz": 1.58, "highest_NQR_line_MHz": 0.842}, "Ti": {"Vzz_1e21_V_per_m2": 1.99, "asymmetry": 0.42, "Vzz_axis": "at 33° to its shortest bond (to Se)", "isotope": "49Ti", "quadrupole_coupling_size_MHz": 11.9, "highest_NQR_line_MHz": 2.5}, "Se1": {"Vzz_1e21_V_per_m2": 6.31, "asymmetry": 0.26}, "Se2": {"Vzz_1e21_V_per_m2": 3.98, "asymmetry": 0.86}, "Se3": {"Vzz_1e21_V_per_m2": 3.41, "asymmetry": 0.55}}}, "structure": {"cell": {"a": 10.84, "b": 7.639, "c": 12.282, "beta": 108.1}, "sites": [["K", "8f", 0.2202, 0.1595, 0.3136], ["Ti", "8f", 0.097, 0.3461, 0.9419], ["Se", "4e", 0, 0.799, 0.25], ["Se", "8f", 0.0178, 0.3704, 0.1116], ["Se", "8f", 0.1903, 0.0476, 0.0363]], "relaxed_in": "r²SCAN+rVV10", "starting_structure": "a calculated one from the Open Quantum Materials Database"}, "ground_state": {"method": "r²SCAN+rVV10", "program": "dft", "energy_above_hull_meV_per_atom": 23, "magnetic_order": "none"}, "notes_on_the_results": {"notes": ["Where the asymmetry is near 1, Vzz's sign and axis say little."]}, "run_times": {"this_property": ["r²SCAN+rVV10 single point with electric field gradients (18 atoms, 96 k-points): 16 s on 16 vCPUs (Intel Xeon)."]}}